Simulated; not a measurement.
{"formula": "K2Be3Se4", "space_group": "P2/c", "property": "relaxed structure and formation energy", "method": {"name": "r²SCAN", "program": "dft", "known_error": "On compounds other than oxides and halides in our tests, it missed measured formation enthalpies by 0.06 eV per atom and volumes by 1.6% on average. Its competing phases and elements may have used any of our builds. Put on one zero, their energies agreed within 0.13 meV per atom in nine of ten, but about one magnetic run in fifty ended in another state."}, "notes": ["A learned potential took the relaxation's first steps, and DFT finished it. No distortion of lower symmetry was looked for, except any that an order of spins or orbitals brings, so the crystal may be unstable against one.", "The hull is built from a list of measured and predicted phases of these elements, in the same method. Most of those were relaxed by a learned potential and then loosely by DFT, which in a few left the potential's cell as it was.", "A label such as K1 counts that element's sites, in the structure's order.", "The formation energy is relative to bcc K, hcp Be and trigonal Se.", "Our list of phases has no other structure of this formula, so none was compared.", "The gap in r²SCAN is typically 20 to 30% too narrow, by our tests."], "values": {"formation_energy_eV_per_atom": -1.12, "energy_above_hull_meV_per_atom": 0, "cohesive_energy_eV_per_atom": 3.7, "band_gap_eV": 3.58, "gap_is_direct": false, "least_direct_gap_eV": 3.62, "density_g_per_cm3": 3.57, "volume_Å3_per_atom": 21.79, "magnetic_order": "none", "dimensions_of_bonding": 3, "is_polar": false, "nearest_neighbours_Å": {"Be–Se": 2.25, "K–Se": 3.35}, "neighbours": {"K1": "8 Se at 3.35 to 3.52 Å [KSe₈ cube]", "K2": "8 Se at 3.36 to 3.46 Å [KSe₈ cube]", "Be1": "4 Se at 2.26 Å [BeSe₄ tetrahedron, angles 103 to 113°]", "Be2": "4 Se (2 at 2.25 and 2 at 2.28 Å) [BeSe₄ tetrahedron, angles 102 to 119°]", "Se1": "3 Be (1 at 2.25, 1 at 2.26 and 1 at 2.28 Å) and 4 K at 3.36 to 3.46 Å", "Se2": "3 Be (1 at 2.25, 1 at 2.26 and 1 at 2.28 Å) and 4 K at 3.35 to 3.52 Å"}, "shortest_distances_of_other_pairs_Å": {"Be–Be": 2.74, "K–K": 3.77, "K–Be": 3.78}, "lowest_mixture_of_other_formulas": [{"formula": "K2BeSe2", "space_group": "Ibam", "share_of_atoms": 0.556, "formation_energy_eV_per_atom": -1.239, "structure_is_by_analogy": true}, {"formula": "BeSe", "space_group": "F-43m", "share_of_atoms": 0.444, "formation_energy_eV_per_atom": -0.939, "structure_is_from": "the Materials Project"}], "energy_above_that_mixture_meV_per_atom": -15}, "structure": {"cell": {"a": 7.208, "b": 5.452, "c": 10.754, "beta": 111.86}, "sites": [["K", "2a", 0, 0, 0], ["K", "2e", 0, 0.4841, 0.25], ["Be", "2f", 0.5, 0.7495, 0.25], ["Be", "4g", 0.5001, 0.2498, 0.0134], ["Se", "4g", 0.3117, 0.0217, 0.8336], ["Se", "4g", 0.312, 0.4796, 0.5726]], "relaxed_in": "r²SCAN", "before_relaxation": {"source": "a guess, made by putting other elements into another crystal's structure, and relaxing or resizing it with learned potentials", "space_group": "P2/c", "cell": {"a": 7.21, "b": 5.451, "c": 10.709, "beta": 111.73}, "sites": [["K", "2a", 0, 0, 0], ["K", "2e", 0, 0.4816, 0.25], ["Be", "2f", 0.5, 0.7491, 0.25], ["Be", "4g", 0.5, 0.2497, 0.0133], ["Se", "4g", 0.3132, 0.0218, 0.8338], ["Se", "4g", 0.3134, 0.4795, 0.5731]]}}, "notes_on_the_results": {"notes": ["Through its 4 Se, Be1 shares edges with 2 Be, and corners with 4 Be (Be–Se–Be 111°). Through its 4 Se, Be2 shares edges with 3 Be, and corners with 2 Be (Be–Se–Be 111°). That count leaves out K.", "The relaxed crystal is itself among the listed phases, one built by analogy with a form of K₂Mn₃S₄.", "No moments survive from a start with parallel spins.", "The band gap is indirect, from a point near k = (0.27, 0, −0.09) to the zone-boundary point k = (0.5, 0, 0). At their nearest, the two edges' k-points lie 0.25 Å⁻¹ apart. The least direct gap lies at the zone-boundary point k = (0.5, 0, 0). Here k is in the reciprocal axes of the conventional cell."]}, "run_times": {"relaxation_and_ground_state": ["The learned potential PET-MAD, first guess at the structure, which DFT may not use (18 atoms): 16 s on 4 vCPUs (AMD EPYC).", "r²SCAN single point (18 atoms, 36 k-points, spin-polarised): 30 s on 4 vCPUs (Intel Xeon).", "r²SCAN single point (18 atoms, 96 k-points): 10 s on 16 vCPUs (AMD EPYC).", "r²SCAN relaxation (18 atoms, 36 k-points, 5 steps): 6 s on 16 vCPUs (AMD EPYC).", "r²SCAN single point with band energies, 2 runs (18 atoms, 36 k-points): 6 s (bands at 43 k-points) and 21 s (bands at 85 k-points) on 16 vCPUs.", "Together these used 15 vCPU-minutes."]}}